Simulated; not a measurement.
{"formula": "Co5Se8", "space_group": "F-43m", "property": "magnetic ground state among collinear orders", "method": {"name": "r²SCAN", "program": "dft", "known_error": "On metals of V to Ni other than oxides and halides in our tests, it told rightly whether a magnet has a net moment or is an antiferromagnet in 82 of 96, made strong magnets' net moments 14% too large on average, and gave moments to 13 of 22 that have no magnetic order. Its competing phases and elements may have used any of our builds. Put on one zero, their energies agreed within 0.13 meV per atom in nine of ten, but about one magnetic run in fifty ended in another state."}, "notes": ["The moments are spins alone, and a site's is that within a sphere whose radius is about 0.4 of its atom's shortest bond.", "A label such as Co1 counts that element's sites, in the structure's order.", "The polarisation is averaged over about 0.1 eV.", "Moments that are too large can reverse the polarisation's sign, as they do in iron.", "In our tests r²SCAN made most magnetic metals' net moments too large, a few by over half. A weak moment can be several times too large, and even a large one may not be real.", "Without a U, r²SCAN can turn an insulating sulfide or selenide with moments into a metal, as r²SCAN did GaV₄S₈ in our tests, though most such metals had no gap in HSE06 either."], "caution": "Some of these results are doubtful; see the notes after them.", "values": {"magnetic_order": "ferromagnetic", "kind_of_order_is_decided_in_this_method": true, "net_moment_μB_per_formula_unit": 1.28, "magnetisation_T": 0.062, "site_moments_μB": {"Co1": 1.77, "Co2": -0.04, "Se1": -0.04, "Se2": -0.04}, "spin_polarisation_at_fermi_level_percent": 31, "list_of_orders": [{"order": "parallel spins", "energy_meV_per_magnetic_atom": 0}, {"order": "spins opposed in 2/3 of the Co1–Co1 pairs at 6.99 Å", "energy_meV_per_magnetic_atom": 21}, {"order": "spins opposed in 1/4 of the Co1–Co1 pairs at 6.99 Å", "energy_meV_per_magnetic_atom": 41}, {"order": "spins opposed in half of the Co1–Co1 pairs at 6.99 Å", "energy_meV_per_magnetic_atom": 53}]}, "structure": {"cell": {"a": 9.886}, "sites": [["Co", "4a", 0, 0, 0], ["Co", "16e", 0.3782, 0.3782, 0.3782], ["Se", "16e", 0.135, 0.135, 0.135], ["Se", "16e", 0.6142, 0.6142, 0.6142]], "relaxed_in": "r²SCAN", "starting_structure": "a calculated one from the Alexandria database"}, "ground_state": {"method": "r²SCAN", "program": "dft", "energy_above_hull_meV_per_atom": 19}, "notes_on_the_results": {"notes": ["By their coarse meshes of k-points, the list's energies can be several meV off.", "This is the lowest state found from 24 collinear starts. The list's distances and energies, per magnetic atom, are from rougher runs with fewer k-points, on the structure relaxed from parallel spins. With the full k-points, and relaxed only where that promised a gain, the best other state lies 29 meV per magnetic atom higher. The list leaves out the state without moments, which lies at +463. The atoms that count as magnetic here are 1/5 of the Co.", "It isn't a half-metal: the minority spin has a gap of 0.36 eV, but the Fermi level lies 0.10 eV below it."]}}